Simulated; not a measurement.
{"formula": "Pd2ZrIn", "space_group": "Fm-3m", "property": "surface energy and work function", "of": {"face": "(1 1 1)", "terminations": ["In, with Pd at 0.95 Å beneath it as cut", "Pd, with Zr at 0.95 Å beneath it as cut"]}, "method": {"name": "r²SCAN on a slab", "program": "dft", "known_error": "In our r²SCAN tests, work functions were 0.2 eV too low on average and up to 0.7 (37 faces of 16 crystals), and five elements' mean surface energies within 21% of measurement; compounds' are untested."}, "notes": ["The surface stress is rough: in our test on one face of a metal, it went from 0.8 to 1.9 N/m with the mesh and the thickness.", "The cut breaks 21.3 Pd–In (2.85 Å), 16.0 Pd–Pd (3.29 Å), 16.0 Zr–In (3.29 Å) and 10.7 Pd–Zr (2.85 Å) bonds per nm², for the two new faces together.", "The slab's two sides differ, so its energy and stress are their means, and any pair of numbers is in the order of the terminations.", "The slab is bare and stoichiometric. A learned potential (PET-OMat) chose its cut and starting positions, from which r²SCAN relaxed it, with its middle held. A reconstruction may have been missed, and no other thickness was tried."], "structure": {"cell": {"a": 6.581}, "sites": [["Pd", "8c", 0.25, 0.25, 0.25], ["Zr", "4a", 0, 0, 0], ["In", "4b", 0.5, 0.5, 0.5]], "relaxed_in": "r²SCAN", "starting_structure": "a calculated one from the Materials Cloud three-dimensional crystals database, as copied in the data set Massive Atomic Diversity", "slab": {"atoms": 16, "thickness_A": 15.2, "surface_cell": {"a": 4.65, "b": 4.65, "gamma": 120.0}}}, "values": {"mean_surface_energy_J_per_m2": 1.64, "work_function_eV": [4.08, 4.31], "mean_tensile_surface_stress_averaged_over_directions_N_per_m": 0.8, "outer_atoms_move_out_from_slab_middle_A": [{"In": -0.12}, {"Pd": -0.28}]}, "ground_state": {"method": "r²SCAN", "program": "dft", "energy_above_hull_meV_per_atom": 0, "magnetic_order": "none"}, "notes_on_the_results": {"notes": ["Another cut of this face gives 1.56 J/m²."]}, "run_times": {"this_property": ["The learned potential PET-OMat, first guess at the structure, which DFT may not use (4 atoms): 12 s on 4 vCPUs (AMD EPYC).", "The learned potential PET-OMat, screening and relaxations of candidate slabs, 3 runs (at most 112 atoms): from 26 s (1 face) to 61 s (8 faces) on 16 vCPUs, summing to 1.9 min.", "r²SCAN relaxation in a fixed cell, 5 runs (cell with vacuum): from 16 s (20 atoms, 64 k-points, 4 steps) to 70 s (28 atoms, 48 k-points, 5 steps) on 16 vCPUs (AMD EPYC), summing to 2.9 min.", "r²SCAN single point, 6 runs: from 19 s (16 atoms, 144 k-points, cell with vacuum) to 44 s (32 atoms, 84 k-points, cell with vacuum) on 16 vCPUs (AMD EPYC), summing to 3.2 min.", "r²SCAN single point, 3 runs (4 atoms): from 39 s (2,880 k-points) to 86 s (3,024 k-points) on 4 vCPUs (AMD EPYC), summing to 2.8 min.", "Together these used 2.3 vCPU-hours.", "These runs were for 5 cuts of its faces together."]}}